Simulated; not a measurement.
{"formula": "Y3PdPt2In3", "space_group": "P-62m", "property": "Bader charges", "method": {"name": "r²SCAN, with Bader's analysis of the density", "program": "our DFT code", "known_error": "In our tests on over 100 crystals, our DFT code's and VASP's mean charges of an element differed by 0.01 e in the median, and by about 0.3 e at most, in perchlorates, where our DFT code's match a calculation with all the electrons."}, "notes": ["A Bader charge is not an oxidation state: in a salt it's usually smaller, and in an alloy it also counts how the atoms share the space.", "Our own script averages the atoms' charges, and gives any maximum of the density on a bond between two like atoms of a non-metal or metalloid to those atoms.", "Electrons between the atoms, as in an electride, count as an atom's unless the density has a maximum there.", "The values leave out spin–orbit coupling."], "structure": {"cell": {"a": 7.677, "c": 3.817}, "sites": [["Y", "3f", 0.4107, 0, 0], ["Pd", "1a", 0, 0, 0], ["Pt", "2d", "1/3", "2/3", 0.5], ["In", "3g", 0.7422, 0, 0.5]], "relaxed_in": "r²SCAN", "starting_structure": "a calculated one from the Open Quantum Materials Database"}, "values": {"mean_charges_e": {"Y": 1.73, "Pd": -1.19, "Pt": -1.9, "In": -0.07}, "mean_basin_volumes_Å3": {"Y": 15.4, "Pd": 22.5, "Pt": 29.1, "In": 22.6}}, "ground_state": {"method": "r²SCAN", "program": "our DFT code", "energy_above_hull_meV_per_atom": 0, "magnetic_order": "none"}, "run_times": {"this_property": ["Our DFT code, r²SCAN single point with Bader charges (9 atoms, 637 k-points): 35 s on 4 vCPUs (AMD EPYC)."]}}